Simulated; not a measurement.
{"formula": "Ca2TiRh5Si2", "space_group": "P4/mbm", "property": "optical response and colour of a metal", "method": {"name": "r²SCAN", "program": "dft", "known_error": "In our tests on 21 metals, its reflectance near 633 nm missed the measured one by 4 percentage points in the median, but by 19 to 28 in copper, TiN and AuAl₂, and in an earlier test by 38 in VN."}, "notes": ["The spectrum is that of independent particles, without local fields or spin–orbit coupling. The free electrons' damping isn't calculated, but taken as 0.1 eV. The transitions between bands are smeared by 0.1 eV, and their lifetimes, which would smooth peaks and dips, are left out.", "A reflectance is a flat surface's at normal incidence, and the colour is that of its mirror reflection in daylight. They and ε are means over polarisations. The film is free-standing and has that mean ε, and the sunlight is AM1.5G. The sphere is far smaller than the wavelength, and a value for a range is a mean over photon energy.", "The lowest plasmon is taken as the first energy at which ε₁ rises through zero with an ε₂ under 2, or under 5 if that zero is sharp. The strongest peak of energy loss can lie far higher. Over 8 eV ε₁ often grazes zero, so the plasmon can be many eV wide, and another zero could have counted. Its energy hasn't been tested against measurement."], "structure": {"cell": {"a": 9.933, "c": 3.245}, "sites": [["Ca", "4g", 0.1734, 0.6734, 0], ["Ti", "2a", 0, 0, 0], ["Rh", "2c", 0, 0.5, 0.5], ["Rh", "8j", 0.0678, 0.2089, 0.5], ["Si", "4g", 0.3743, 0.8743, 0]], "relaxed_in": "r²SCAN", "starting_structure": "a calculated one from the Alexandria database"}, "values": {"unscreened_plasma_energy_of_free_electrons_eV": 3.5, "least_unscreened_plasma_energy_over_polarisations_eV": 2.36, "polarisation_of_plasmon_and_onset": "along c", "lowest_plasmon_eV": 13.22, "interband_onset_eV": null, "reflectance_percent": {"450 nm": 45, "550 nm": 46, "633 nm": 48, "650 nm": 49}, "permittivity_at_633_nm": {"ε1": 3.2, "ε2": 17}, "interband_ε2": {"0.5 eV": 57, "0.75 eV": 30, "1 eV": 22, "1.25 eV": 20, "1.5 eV": 17, "2 eV": 17, "3 eV": 15, "5 eV": 7.5}, "colour_CIELAB": {"L*": 74, "a*": 1, "b*": 2, "C*": 2}, "sunlight_absorbed_by_an_opaque_piece_percent": 47, "daylight_through_a_10_nm_film_percent": 28, "width_of_hyperbolic_range_eV": 0.0, "absorption_of_a_small_sphere_in_water_um2_per_um3": {"400 to 700 nm": 15, "700 to 1350 nm": 6.5}, "mean_interband_ε2_from_800_to_2500_nm": 26}, "ground_state": {"method": "r²SCAN", "program": "dft", "energy_above_hull_meV_per_atom": 61, "magnetic_order": "none"}, "notes_on_the_results": {"notes": ["The free electrons' plasma energy is 3.50 eV (2.4 across c and 5.1 along c). The plasmon is given for light polarised along c, where the crystal conducts best. That polarisation's ε₁ first rises through zero at 1.54 eV, but with an ε₂ of 12 that is too damped to count as a plasmon. The lowest zero that is sharp, or has little loss, is the plasmon at 13.22 eV.", "For light polarised along c, the ε₂ of the transitions between bands is already over 1 at 0.3 eV, the lowest energy that is looked at, so no onset is given. A clear window, in which it stays under 1 just above the plasmon, is looked for only where the plasmon lies under 5 eV.", "At 633 nm, depending on the polarisation, it reflects 49% across c and 47% along c, a contrast of 2 points.", "The absorption of a small sphere of it in water has no strong, clear peak between 0.5 and 5 eV, but rises to 66 μm² per μm³ by 5 eV. The sphere's plasmon needs ε₁ near −3.5 and a small ε₂.", "From 0.73 eV to 1.53 eV, ε₁ is negative for one polarisation and positive for another, and that is the widest of several such stretches. But to count as hyperbolic it has to be larger in size than ε₂ in both, and no such range is 0.05 eV wide. Within that stretch it comes nearest at 1.45 eV, where ε is 6.4 + 21i across c and −3.8 + 11i along c."]}, "run_times": {"this_property": ["r²SCAN single point with independent-particle optics (20 atoms, 180 k-points, 90-point k-mesh for the optics, 308 bands, k·p interpolation between the k-points): 3.3 min on 4 vCPUs (Intel Xeon)."]}}